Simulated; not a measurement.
{"formula": "Cs2SnP2Se6", "space_group": "P2_1/c", "property": "relaxed structure and ground state", "method": {"name": "RPBE", "program": "dft", "in_general": "The crystal is relaxed with density functional theory in a plane-wave PAW code, using RPBE, a GGA functional, with spin. DFT starts from a learned potential's guess (PET-MAD or PET-OMat) where that lies near the starting structure, and from the starting structure too where the guess goes far. A few collinear magnetic orders are tried wherever a moment survives, and the relaxation keeps the starting symmetry unless such an order lowers it. All this is at 0 K, for perfectly ordered crystals, without zero-point energy, spin–orbit coupling, a Hubbard U or long-range dispersion forces."}, "structure": {"cell": {"a": 10.923, "b": 14.214, "c": 11.715, "beta": 95.57}, "sites": [["Cs", "4e", 0.1478, 0.1686, 0.1156], ["Cs", "4e", 0.3381, 0.6605, 0.8367], ["Sn", "4e", 0.2687, 0.0193, 0.7341], ["P", "4e", 0.0161, 0.0388, 0.4151], ["P", "4e", 0.4635, 0.5723, 0.4644], ["Se", "4e", 0.0028, 0.5693, 0.7769], ["Se", "4e", 0.1468, 0.6349, 0.1165], ["Se", "4e", 0.1931, 0.1099, 0.4387], ["Se", "4e", 0.257, 0.5585, 0.4544], ["Se", "4e", 0.463, 0.1834, 0.9212], ["Se", "4e", 0.4859, 0.0848, 0.2137]], "relaxed_in": "RPBE", "starting_structure": "a measured one from the Crystallography Open Database", "before_relaxation": {"space_group": "P2_1/c", "cell": {"a": 10.23, "b": 12.99, "c": 10.95, "beta": 94.53}, "sites": [["Cs", "4e", 0.114, 0.1658, 0.0978], ["Cs", "4e", 0.3426, 0.6563, 0.8407], ["Sn", "4e", 0.2774, 0.0184, 0.7303], ["P", "4e", 0.022, 0.0396, 0.4123], ["P", "4e", 0.4707, 0.5792, 0.4663], ["Se", "4e", 0.0004, 0.5792, 0.7695], ["Se", "4e", 0.1366, 0.6526, 0.1178], ["Se", "4e", 0.2126, 0.1068, 0.4346], ["Se", "4e", 0.2551, 0.5718, 0.4591], ["Se", "4e", 0.4426, 0.1911, 0.9076], ["Se", "4e", 0.4643, 0.094, 0.217]]}}, "values": {"volume_Å3_per_atom": 41.15, "density_g_per_cm3": 3.38, "formation_energy_eV_per_atom": -0.603, "band_gap_eV": 1.97, "least_direct_gap_eV": 1.97, "magnetic_order": "none"}, "measured": ["Measured at 293 K: a = 10.230 Å, b = 12.990 Å, c = 10.950 Å and β = 94.53° (Haynes et al., Journal of the American Chemical Society, 2017; COD 4131436). The relaxed volume is 24.8% larger. In the measured cell, the relaxed fractional coordinates put the farthest atom 0.39 Å from its measured place. One Cs atom's nearest Sn in the measured crystal lies at 4.40 Å, and in the relaxed one those two lie 4.88 Å apart. One Sn atom's 6 nearest Se in the measured crystal lie at a mean of 3.07 Å, and in the relaxed one the same atoms lie at a mean of 3.20 Å. Either the calculation or the measurement may be at fault, since published coordinates are often much less sure than the cell."], "notes_on_the_results": {"notes": ["Relaxed Cs₂SnP₂Se₆: space group P2_1/c, 44 atoms in the primitive cell, 41.15 Å³ per atom, 3.38 g/cm³", "Neighbours: Cs1 has 7 Se at 3.83 to 4.31 Å [2 more Se at 4.69 to 4.73 Å]. Cs2 has 9 Se at 3.89 to 4.37 Å [1 more Se at 4.71 Å]. Sn has 4 Se at 2.82 to 3.07 Å [SnSe₄, all to one side, with angles of 75 to 162°]. P1 and P2 have 3 Se at 2.17 to 2.26 Å and 1 P at 2.33 Å. Se1 and Se6 have 1 P at 2.22 to 2.23 Å, 1 Sn at 3.04 to 3.07 Å (P–Se–Sn 82°) and 3 Cs at 3.89 to 4.31 Å. Se2 and Se4 have 1 P at 2.25 to 2.26 Å, 1 Sn at 2.82 to 2.85 Å (P–Se–Sn 86 to 87°) and 2 Cs at 3.98 to 4.35 Å. Se3 has 1 P at 2.18 Å and 3 Cs (1 at 3.83, 1 at 3.86 and 1 at 4.37 Å). Se5 has 1 P at 2.17 Å and 3 Cs (1 at 3.90, 1 at 4.06 and 1 at 4.31 Å). The shortest Cs–P distance is 4.26 Å.", "DFT ends in this structure from a learned potential's guess, which lay near the starting structure.", "Formation energy: −0.603 eV per atom, from bcc Cs (space group Im-3m), grey Sn (space group Fd-3m), black P (space group Cmce; measured enthalpies usually start from red P or else from white P, which lies higher) and trigonal Se (space group P3_121).", "Magnetism: no moments survive from a start with parallel spins.", "Band gap (RPBE): 1.97 eV, direct, at Γ."]}, "run_times": {"this_calculation": ["The learned potential PET-MAD, first guess at the structure, which DFT may not use (44 atoms): 12 s on 4 vCPUs (AMD EPYC).", "RPBE single point (44 atoms, 8 k-points, spin-polarised): 56 s on 16 vCPUs (AMD EPYC).", "RPBE relaxation, 3 runs (44 atoms): from 15 s (8 k-points, 2 steps) to 1.7 min (8 k-points, 12 steps) on 16 vCPUs, summing to 2.5 min.", "RPBE single point with band energies, 2 runs (44 atoms, 8 k-points): 14 s (bands at 5 k-points) and 56 s (bands at 39 k-points) on 16 vCPUs (AMD EPYC).", "Together these used 75 vCPU-minutes."]}}